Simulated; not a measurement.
{"formula": "Mo3Ga", "space_group": "Pm-3n", "property": "phonon-limited electrical resistivity", "method": {"name": "Harmonic phonons and their coupling to the electrons by linear response in r²SCAN, without spin–orbit coupling, and then the Boltzmann equation, whose result our own script scales to the converged plasma energy", "program": "dft", "known_error": "In our tests it gave 0.35 to 1.6 times the measured resistivities of 37 compounds, and typically 0.85 times."}, "notes": ["The mesh of phonons stands for a supercell 15 Å wide. The electrons' smearing of 0.4 eV, with which the phonons were calculated, can hide a weak charge-density wave. For the sums over the Fermi surface, the phonons and their coupling were interpolated onto a much denser mesh.", "The wire is a square one along an edge of the cubic cell, whose walls scatter every electron diffusely. Wires in other directions may differ: in our two tests on cubic metals, they gave up to 7% more in NiAl, and about twice as much in ReO₃.", "In our tests on 20 superconductors, λ in r²SCAN was typically 1.5 times the value inferred from experiment."], "caution": "Some of these results are doubtful; see the notes after them.", "values": {"resistivity_300K_microohm_cm": 26, "resistivity_rise_300K_percent_per_K": 0.38, "resistivity_77K_microohm_cm": 2.9, "resistivity_of_8nm_wire_along_best_of_three_axes_300K_microohm_cm": 47, "current_weighted_mean_free_path_300K_nm": 5.5, "drude_lifetime_300K_fs": 10, "electronic_thermal_conductivity_by_wiedemann_franz_300K_W_per_m_K": 29, "plasma_energy_eV": 4.3, "root_mean_square_fermi_speed_1e6_m_per_s": 0.49, "states_of_both_spins_at_fermi_level_per_eV_per_atom": 0.45, "electron_phonon_coupling_lambda": 0.42, "transport_electron_phonon_coupling": 0.43, "phonon_energy_below_which_half_of_the_transport_coupling_lies_meV": 23, "phonon_energy_below_which_half_of_the_resistivity_at_77K_lies_meV": 22}, "structure": {"cell": {"a": 4.939}, "sites": [["Mo", "6c", 0.25, 0, 0.5], ["Ga", "2a", 0, 0, 0]], "relaxed_in": "r²SCAN", "starting_structure": "a measured one from the Crystallography Open Database"}, "ground_state": {"method": "r²SCAN", "program": "dft", "energy_above_hull_meV_per_atom": 0, "magnetic_order": "none"}, "notes_on_the_results": {"notes": ["In μΩ cm, the resistivity is 1207 times the transport coupling, λ_tr, over the square of the plasma energy in eV, times 0.93 for how fully 300 K excites the phonons, and times 0.99 for the rest: the current favours the states that scatter least, and the bands change within kT of the Fermi level. The rise with temperature and the value at 77 K are by Ziman's formula, which at 77 K lay 10 to 80% above the full Boltzmann equation in our tests.", "The mean free path isn't scaled to the converged plasma energy, and its convergence with the mesh for the Fermi surface wasn't checked. With an eighth of the points on the mesh for the Fermi surface, the resistivity comes out 1% lower, and the wire's differs by 1%. The full mesh's density of states is within 3% of the converged one. The phonons' own mesh wasn't refined. The phonons were calculated directly at none of the wavevectors that would double the primitive cell, so an instability there could be missed."]}, "run_times": {"this_property": ["r²SCAN single point, 2 runs (8 atoms): 4 s (5×5×5 k-mesh) and 6 s (686 k-points) on 4 vCPUs (AMD EPYC).", "r²SCAN relaxation (8 atoms, 500 k-points, 2 steps): 7 s on 4 vCPUs (AMD EPYC).", "r²SCAN DFPT electron–phonon coupling with its ground state, Boltzmann resistivity and Eliashberg equations (8 atoms, 6×6×6 k-mesh, 3×3×3 q-mesh, 18×18×18 fine k- and q-mesh): 3.8 min on 60 vCPUs (Intel Xeon).", "Together these used 3.8 vCPU-hours."]}}